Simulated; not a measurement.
{"formula": "Pd12AlBi3", "space_group": "P4/mmm", "property": "relaxed structure and formation energy", "method": {"name": "r²SCAN", "program": "dft", "known_error": "On alloys and other crystals with few anions or none in our tests, it missed measured formation enthalpies by 0.05 eV per atom and volumes by 1.5% on average. Its competing phases and elements may have used any of our builds. Put on one zero, their energies agreed within 0.13 meV per atom in nine of ten, but about one magnetic run in fifty ended in another state."}, "notes": ["A learned potential took the relaxation's first steps, and DFT finished it. No distortion of lower symmetry was looked for, except any that an order of spins or orbitals brings, so the crystal may be unstable against one.", "The hull is built from a list of measured and predicted phases of these elements, in the same method. Most of those were relaxed by a learned potential and then loosely by DFT, which in a few left the potential's cell as it was.", "In our tests the cohesive energies of 22 transition metals missed by 0.4 eV per atom on average, and a compound carries its elements' errors in proportion.", "Without spin–orbit coupling, which lowers free atoms of Tl, Pb, Bi and Po, the cohesive energy is too high.", "The states at the Fermi level are averaged over about 0.1 eV.", "A label such as Pd1 counts that element's sites, in the structure's order.", "The formation energy is relative to fcc Pd (ferromagnetic in r²SCAN, unlike the real metal; the moments lower that metal by about 10 meV per Pd atom), fcc Al and rhombohedral Bi.", "Our list of phases has no other structure of this formula, so none was compared."], "values": {"formation_energy_eV_per_atom": -0.327, "energy_above_hull_meV_per_atom": 16, "cohesive_energy_eV_per_atom": 4.05, "band_gap_eV": 0.0, "states_at_fermi_level_per_eV_per_atom": 0.49, "unenhanced_sommerfeld_coefficient_mJ_per_K2_per_mol_of_atoms": 1.16, "density_g_per_cm3": 12.11, "volume_Å3_per_atom": 16.54, "magnetic_order": "none", "formation_energy_with_spin_orbit_eV_per_atom": -0.286, "band_gap_with_spin_orbit_eV": 0.0, "states_at_fermi_level_with_spin_orbit_per_eV_per_atom": 0.49, "dimensions_of_bonding": 3, "is_polar": false, "nearest_neighbours_Å": {"Pd–Al": 2.72, "Pd–Pd": 2.72, "Pd–Bi": 2.87}, "neighbours": {"Pd1": "8 Pd at 2.72 Å and 4 Al at 2.87 Å [cuboctahedron]", "Pd2 and Pd3": "4 Bi at 2.87 Å and 8 Pd at 2.87 to 2.94 Å [cuboctahedron]", "Pd4": "8 Pd (2 at 2.72, 4 at 2.87 and 2 at 2.94 Å), 2 Al at 2.72 Å and 2 Bi at 2.87 Å [cuboctahedron]", "Pd5": "8 Pd (6 at 2.87 and 2 at 2.90 Å) and 4 Bi (2 at 2.90 and 2 at 2.94 Å) [cuboctahedron]", "Al": "12 Pd (8 at 2.72 and 4 at 2.87 Å) [cuboctahedron]", "Bi1 and Bi2": "12 Pd at 2.87 to 2.94 Å [cuboctahedron]"}, "shortest_distances_of_other_pairs_Å": {"Al–Bi": 3.84}, "lowest_mixture_of_other_formulas": [{"formula": "Pd3Bi", "space_group": "Pmma", "share_of_atoms": 0.7, "formation_energy_eV_per_atom": -0.239, "structure_is_from": "the Materials Project"}, {"formula": "Pd13Al5", "space_group": "C2/m", "share_of_atoms": 0.225, "formation_energy_eV_per_atom": -0.714, "structure_is_by_analogy": true}, {"formula": "Pd5Bi", "space_group": "C2/m", "share_of_atoms": 0.075, "formation_energy_eV_per_atom": -0.195, "structure_is_from": "Alexandria"}], "energy_above_that_mixture_meV_per_atom": 16}, "structure": {"cell": {"a": 4.058, "c": 16.074}, "sites": [["Pd", "1a", 0, 0, 0], ["Pd", "1b", 0, 0, 0.5], ["Pd", "2g", 0, 0, 0.2449], ["Pd", "4i", 0, 0.5, 0.1123], ["Pd", "4i", 0, 0.5, 0.3714], ["Al", "1c", 0.5, 0.5, 0], ["Bi", "1d", 0.5, 0.5, 0.5], ["Bi", "2h", 0.5, 0.5, 0.2389]], "relaxed_in": "r²SCAN", "before_relaxation": {"source": "a calculated one from the Alexandria database", "space_group": "P4/mmm", "cell": {"a": 4.093, "c": 16.245}, "sites": [["Pd", "1a", 0, 0, 0], ["Pd", "1b", 0, 0, 0.5], ["Pd", "2g", 0, 0, 0.2452], ["Pd", "4i", 0, 0.5, 0.1123], ["Pd", "4i", 0, 0.5, 0.3715], ["Al", "1c", 0.5, 0.5, 0], ["Bi", "1d", 0.5, 0.5, 0.5], ["Bi", "2h", 0.5, 0.5, 0.2386]]}}, "notes_on_the_results": {"notes": ["The values with spin–orbit coupling rest on a further run, with no atom moved. All the others leave it out. In our tests on four compounds of Pb, formation energies lay 0.12 eV per atom below measured enthalpies on average without the coupling, and 0.03 below with it. The coupling's change in the states at the Fermi level is only rough, above all near a band's edge, since its tetrahedra aren't corrected for the bands' curvature.", "The relaxed crystal is itself among the listed phases, one from Alexandria.", "No lower state came from starting with parallel spins."]}, "run_times": {"relaxation_and_ground_state": ["The learned potential PET-MAD, first guess at the structure, which DFT may not use (16 atoms): 17 s on 4 vCPUs (AMD EPYC).", "r²SCAN single point, 4 runs (16 atoms): from 21 s (32 k-points, spin-polarised) to 63 s (144 k-points, spin-polarised, light settings) on 4 vCPUs, summing to 2.4 min.", "r²SCAN single point (16 atoms, 768 k-points): 21 s on 16 vCPUs (AMD EPYC).", "r²SCAN relaxation (16 atoms, 243 k-points, 5 steps): 33 s on 16 vCPUs (Intel Xeon).", "r²SCAN single point with band energies (16 atoms, 196 k-points, bands at 103 k-points): 19 s on 16 vCPUs (AMD EPYC).", "r²SCAN single point with density of states (16 atoms, 98 k-points, 784-point k-mesh for the density of states): 15 s on 16 vCPUs (AMD EPYC).", "r²SCAN+SOC single point with density of states (16 atoms, 98 k-points, 784-point k-mesh for the density of states): 1.8 min on 16 vCPUs (Intel Xeon).", "Together these used 63 vCPU-minutes."]}}